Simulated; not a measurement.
{"formula": "Li2TlMnCl8", "space_group": "P-1", "property": "band gap", "method": {"name": "HSE06, without phonons or spin–orbit coupling, but for the values that name the coupling", "program": "dft", "known_error": "In our tests on 44 magnetic insulators of 3d metals, HSE06 missed the measured gap, mostly an edge of absorption, by 0.7 eV on average, and was usually too wide."}, "notes": ["The least direct gap is taken within one spin.", "HSE06's band edges were sought on its k-mesh, at points where the ground state's bands lie at or near their edges, and where its own levels pointed to a narrower gap. So a place that symmetry doesn't fix is usually taken from those bands, and is only rough.", "That is with the moments along c, and is only an estimate, since a magnet's band edges may be other states in the two methods.", "Coordinates of k are in the reciprocal axes of the conventional cell.", "The remaining notes are on the crystal's structure and ground state.", "r²SCAN+U can choose the wrong magnetic order, or give one to a crystal that really has none."], "caution": "The crystal's structure or ground state is in some doubt; see the notes after the results.", "structure": {"cell": {"a": 6.069, "b": 6.214, "c": 7.591, "alpha": 87.79, "beta": 88.38, "gamma": 80.91}, "sites": [["Li", "2i", 0.4527, 0.451, 0.7465], ["Tl", "1a", 0, 0, 0], ["Mn", "1b", 0, 0, 0.5], ["Cl", "2i", 0.1975, 0.1558, 0.2771], ["Cl", "2i", 0.229, 0.1574, 0.7432], ["Cl", "2i", 0.2658, 0.6853, 0.4976], ["Cl", "2i", 0.2769, 0.6547, 0.0079]], "relaxed_in": "r²SCAN+U (U = 1.7 eV on Mn)", "starting_structure": "a calculated one from the Alexandria database"}, "values": {"band_gap_eV": 1.94, "gap_type": "indirect", "valence_top_at": "zone-boundary point k = (0, 0.5, 0)", "conduction_bottom_at": "zone-boundary point k = (0.5, 0.5, 0)", "least_direct_gap_eV": 2.11, "least_direct_gap_at": "near k = (0.37, 0.38, −0.18)", "band_gap_with_spin_orbit_eV": 1.94, "sizes_of_the_largest_moments_within_atomic_spheres_μB": {"Mn": 3.77}}, "ground_state": {"method": "r²SCAN+U", "program": "dft", "energy_above_hull_meV_per_atom": 35, "band_gap_eV": 0.9, "band_gap_with_spin_orbit_eV": 0.89, "magnetic_order": "ferromagnetic", "kind_of_order_is_decided_in_this_method": false}, "notes_on_the_results": {"notes": ["Both edges belong to the majority spin.", "Spin–orbit coupling doesn't change the gap in r²SCAN+U on this structure, and so is taken not to change HSE06's.", "The remaining notes are on the crystal's structure and ground state.", "The magnetic order is undecided, since the lowest states are too close to rank with confidence."]}, "run_times": {"this_property": ["HSE06 single point with band energies (12 atoms, 32 k-points, bands at 6 k-points, spin-polarised): 30 s on 16 vCPUs (AMD EPYC)."]}}